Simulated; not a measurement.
{"formula": "LiTlBaBr4", "space_group": "P2_1/m", "property": "Bader charges", "method": {"name": "r²SCAN+rVV10, with Bader's analysis of the density", "program": "our DFT code", "known_error": "In our tests on over 100 crystals, our DFT code's and VASP's mean charges of an element differed by 0.01 e in the median, and by about 0.3 e at most, in perchlorates, where our DFT code's match a calculation with all the electrons."}, "notes": ["A Bader charge is not an oxidation state: in a salt it's usually smaller, and in an alloy it also counts how the atoms share the space.", "Our own script averages the atoms' charges, and gives any maximum of the density on a bond between two like atoms of a non-metal or metalloid to those atoms.", "The values leave out spin–orbit coupling.", "The remaining notes are on the crystal's structure and ground state.", "Without spin–orbit coupling, the gap in r²SCAN+rVV10 of a halide of Tl or Pb is typically about 10% too narrow.", "With spin–orbit coupling a gap in r²SCAN+rVV10 is usually too narrow, so it needn't be nearer the real one than the gap without."], "values": {"mean_charges_e": {"Li": 0.88, "Tl": 0.72, "Ba": 1.56, "Br": -0.79}, "mean_basin_volumes_Å3": {"Li": 3.6, "Tl": 32.6, "Ba": 27.5, "Br": 40.0}}, "structure": {"cell": {"a": 7.304, "b": 7.184, "c": 8.988, "beta": 108.52}, "sites": [["Li", "2e", 0.2144, 0.25, 0.2897], ["Tl", "2e", 0.7313, 0.25, 0.9355], ["Ba", "2e", 0.7672, 0.25, 0.4443], ["Br", "2e", 0.4029, 0.25, 0.5774], ["Br", "2e", 0.418, 0.25, 0.1204], ["Br", "4f", 0.0163, 0.006, 0.7484]], "relaxed_in": "r²SCAN+rVV10", "starting_structure": "a calculated one from the Alexandria database"}, "ground_state": {"method": "r²SCAN+rVV10", "program": "our DFT code", "energy_above_hull_meV_per_atom": 53, "magnetic_order": "none"}, "run_times": {"this_property": ["Our DFT code, r²SCAN+rVV10 single point with Bader charges (14 atoms, 90 k-points): 14 s on 16 vCPUs (Intel Xeon)."]}}